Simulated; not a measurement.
{"formula": "Ti3SBr4Cl3", "space_group": "P3", "property": "band gap", "method": {"name": "HSE06, without phonons or spin–orbit coupling", "program": "dft", "known_error": "In our tests on 44 magnetic insulators of 3d metals, HSE06 missed the measured gap, mostly an edge of absorption, by 0.7 eV on average, and was usually too wide."}, "notes": ["The least direct gap is taken within one spin.", "HSE06 can hold up moments and open a false gap in a compound that is really a metal, as many with one d electron or a mixed valence are.", "The remaining notes are on the crystal's structure and ground state.", "r²SCAN+U+rVV10 can choose the wrong magnetic order, or give one to a crystal that really has none.", "A U can give moments to a compound with one d electron that really has none, as it does the metal SrVO₃, and VO₂, whose ions really pair.", "With a U, an order of the d orbitals can distort a crystal far more than it really does."], "values": {"band_gap_eV": 2.38, "gap_type": "indirect", "valence_top_at": "M", "conduction_bottom_at": "A", "least_direct_gap_eV": 2.42, "least_direct_gap_at": "L", "sizes_of_the_largest_moments_within_atomic_spheres_μB": {"Ti": 0.81}}, "structure": {"cell": {"a": 7.266, "c": 6.036}, "sites": [["Ti", "3d", 0.1543, 0.3087, 0], ["S", "1a", 0, 0, 0.2374], ["Br", "1b", "1/3", "2/3", 0.7466], ["Br", "3d", 0.0005, 0.4968, 0.2341], ["Cl", "3d", 0.3171, 0.1662, 0.7631]], "relaxed_in": "r²SCAN+U+rVV10 (U = 1.4 eV on Ti)", "starting_structure": "a calculated one, made by putting other elements into a structure from the Materials Project or the Crystallography Open Database and relaxing it with the learned potential PET-OMat"}, "ground_state": {"method": "r²SCAN+U+rVV10", "program": "dft", "energy_above_hull_meV_per_atom": 16, "band_gap_eV": 1.5, "magnetic_order": "ferromagnetic", "kind_of_order_is_decided_in_this_method": false}, "notes_on_the_results": {"notes": ["Both edges belong to the majority spin.", "The remaining notes are on the crystal's structure and ground state.", "The crystal's relaxation began in space group P3m1 with 11 atoms in the primitive cell, and didn't keep that symmetry."]}, "run_times": {"this_property": ["HSE06 single point with band energies (11 atoms, 36 k-points, bands at 7 k-points, spin-polarised): 71 s on 16 vCPUs (AMD EPYC)."]}}